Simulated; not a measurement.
{"formula": "Zr6CI12", "space_group": "R-3", "property": "electric field gradients and quadrupole couplings", "method": {"name": "r²SCAN+rVV10", "program": "dft", "known_error": "In our tests on 74 crystals, 83 quadrupole couplings of various elements lay typically 10% from the measured ones, and within 25% four times in five, though small ones can be far off."}, "notes": ["The gradients are for atoms at rest. Vzz is the tensor's principal value of largest size. A coupling is the size of eQVzz/h, for the isotope's tabulated quadrupole moment Q (Stone, IAEA, INDC(NDS)-0833, 2021). A site's number counts its element's sites in the structure's order.", "Spin–orbit coupling is left out, which can move the gradients at and beside I. In our tests it moved some heavy elements' by next to nothing, and Bi's in Bi₂Se₃ by over half."], "caution": "The crystal's structure or ground state is in some doubt; see the notes after the results.", "structure": {"cell": {"a": 14.582, "c": 10.056}, "sites": [["Zr", "18f", 0.0405, 0.1423, 0.8707], ["C", "3a", 0, 0, 0], ["I", "18f", 0.0224, 0.5861, 0.6664], ["I", "18f", 0.0512, 0.1772, 0.3242]], "relaxed_in": "r²SCAN+rVV10", "starting_structure": "a calculated one from the Materials Project"}, "values": {"sites": {"Zr": {"Vzz_1e21_V_per_m2": -2.14, "asymmetry": 0.76, "isotope": "91Zr", "quadrupole_coupling_size_MHz": 9.11, "highest_NQR_line_MHz": 2.51}, "C": {"Vzz_1e21_V_per_m2": 0.01, "asymmetry": 0.0}, "I1": {"Vzz_1e21_V_per_m2": -34.2, "asymmetry": 0.66, "Vzz_axis": "at 90° to its shortest bond (to Zr)", "isotope": "127I", "quadrupole_coupling_size_MHz": 568, "highest_NQR_line_MHz": 159}, "I2": {"Vzz_1e21_V_per_m2": -31.2, "asymmetry": 0.47, "Vzz_axis": "at 90° to its shortest bond (to Zr)", "isotope": "127I", "quadrupole_coupling_size_MHz": 520, "highest_NQR_line_MHz": 150}}}, "ground_state": {"method": "r²SCAN+rVV10", "program": "dft", "energy_above_hull_meV_per_atom": 0, "magnetic_order": "none"}, "notes_on_the_results": {"notes": ["By Löwdin's projections, I1's p orbital along the axis of Vzz holds 1.90 electrons, and the two across it 1.69 each on average; I2's p orbital along the axis of Vzz holds 1.89 electrons, and the two across it 1.67 each on average. These counts move charge from anions to cations, so they compare only between sites with like neighbours, and to about 0.03 electron. In our tests such counts followed large changes of a gradient, but not always those of about 10%.", "The remaining notes are on the crystal's structure and ground state.", "The ground state's band edges weren't searched for again with spin–orbit coupling, so its gap with that may be too wide.", "In r²SCAN+rVV10, a gap as narrow as this crystal's is often half the real one, or less."]}, "run_times": {"this_property": ["r²SCAN+rVV10 single point with electric field gradients (19 atoms, 4×4×4 k-mesh): 13 s on 16 vCPUs (AMD EPYC).", "r²SCAN+rVV10 single point (19 atoms, 4×4×4 k-mesh): 21 s on 16 vCPUs (AMD EPYC).", "Together these used 9.1 vCPU-minutes."]}}